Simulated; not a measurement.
{"property": "hyperfine couplings of a paramagnetic defect, as ESR and ENDOR would see them", "host": "wurtzite GaN", "formula": "GaN", "defect": "B on a site of Ga next to a vacancy of Ga", "symbol": "B_Ga–v_Ga", "charge": 0, "spin_S": "3/2", "method": "Every coupling is calculated by DFT, and not measured, in the plane-wave PAW program VASP 6.6.1 (a patched build), with the tensors as in Szász, Hornos, Marsman and Gali (Phys. Rev. B 88, 075202). Each is under its method's name: the screened hybrid HSE06; DD-PBE0, an unscreened hybrid with a share of 1/ε∞ = 0.184 of exact exchange (with ε∞ from r²SCAN in our DFT code); the meta-GGA r²SCAN; or the GGA PBEsol. With less exact exchange a trapped carrier tends to spread further. The cell has 156 sites, on r²SCAN's lattice from our DFT code, with the Γ point alone, a cutoff of 405 eV and the PAW files B, Ga_d_GW and N. The starting structure and the spin came from an earlier search over sites, shapes and spins, in r²SCAN and HSE06 in our DFT code. HSE06 relaxed it at that spin, aiming at forces under 0.05 eV/Å. Each method was then made self-consistent at that one structure and spin, from HSE06's orbitals. To show the one k-point's error, which is probably smaller in the hybrids, PBEsol was also run on a 2×2×2 Monkhorst–Pack mesh. The contact term includes VASP's perturbative term for the core's polarisation at B and N, which VASP finds with a GGA's potential in every method. It leaves out the frozen core's polarisation at Ga. No zero-field splitting is given, since this method can't give one for spins on heavier atoms or on separate anions. The calculation is scalar-relativistic, with no spin–orbit coupling, and so has no g shift and no orbital term. It has no vibrations either. Nuclear spins, moments and abundances are from EasySpin's table, after Stone (IAEA INDC(NDS)-0658 and 0650).", "lab_check": "For nuclei other than transition-metal guests' own, the method passed its check against 73 measured couplings of 45 centres: HSE06's median error in a coupling's size was 7%, with 65 within 30%. DD-PBE0's was 7%, r²SCAN's 10% and PBEsol's 19%. HSE06's median error in 16 measured quadrupole couplings' sizes was 8%, and 58 of 71 centres had the point group of their source's model. Signs weren't checked, and many of the measured values were read from abstracts or from others' tables. Another 8 measured centres have no finished calculation.", "known_error": "In tests in HSE06 on a few centres, the largest coupling of the atom with the most spin changed by up to 7% in a cell twice as large (5 centres, in SiC, AlN, Si₃N₄ and HfO₂), by up to 3% with a higher cutoff and finer grids (9 centres), and by under 1% when relaxed further (10). In the first two of those tests, weaker couplings changed by up to 11% and 6%. All of those were at the Γ point. For five more centres in smaller cells of InGaZnO₄, In₂O₃ and ZnO, three of them at a mean-value point, the higher cutoff and finer grids changed none by over 4%. In narrower gaps the spin reaches further, and the errors are larger: for Se⁺ in Si, in PBEsol, 512 sites on a mesh changed the nearest Si's coupling by about 20%, and a weaker one by over a factor of two. Each PAW file was tested on a few small radicals or free ions, against all-electron X2C in PySCF in the same functional, with the coupling's operator by our own code. Each isotope below has VASP's error in a for the worst test with s-like spin, and for the worst with pure p or d spin, whose a comes from polarisation alone, where there was such a test. Those errors are percentages of the all-electron HSE06 value, and a positive one lies on the side away from zero. With p or d spin, much of r²SCAN's and PBEsol's difference from HSE06 in a is this error in the core's treatment, so b and the atoms' spins compare the functionals more fairly. The field gradients weren't tested in that way. Quadrupole couplings of B, Zn, Ga, Ge and In may be somewhat off. Searching 61 defects again, with three times the random moves, found a lower state at 7 of their 183 stable charges (4%).", "definitions": "Couplings are for H = S·A·I, with the state's whole spin S, and include the sign of the isotope's magnetic moment. The isotropic part a is the contact term. The axial part b is half of the dipolar principal value of largest size, so an axial tensor has a + 2b along its axis and a − b across it. At g = 2, 28.0 MHz splits a line by 1 mT. Vzz is the electric field gradient's principal value of largest size, and η is |Vxx − Vyy|/|Vzz|. In the methods other than HSE06, b and Vzz are from the principal values whose axes lie nearest to HSE06's. An atom's spin is the net spin, in electrons, of all the space that is nearer to it than to any other atom, so a vacancy's is shared among its neighbours. The parts by angular momentum are those within its PAW sphere, which misses much of a diffuse orbital and can take in some of a neighbour's. Places are in Å from the defect's middle. They and the axes are in the Cartesian frame of the primitive cell below. A small v is a vacancy.", "notes": ["Another state, with Sz = 1/2, was relaxed too, and in HSE06 lies 0.09 eV above this one. That one has opposed spins, and so is a mixture of spin states, whose own energies usually lie further apart."], "structure_in_HSE06": {"in_words": "One B lies on a 4-fold site of Ga, with 4 N at 1.60 to 1.66 Å. A 4-fold site of Ga is empty, 3.27 Å from the B.", "atoms_as_element_x_y_z_spin": ["B -0.81 -1.42 0.01 -0.01", "N -1.01 0.04 -0.62 0.83", "N -2.17 -2.17 -0.56 0.07", "N 0.56 -2.14 -0.56 0.00", "N -0.79 -1.36 1.66 0.00", "N 0.83 1.43 1.99 0.24", "N 2.58 0.40 -0.71 0.81", "N 0.82 3.50 -0.72 0.81"]}, "spin_on_all_atoms_by_element": {"HSE06": {"B": -0.01, "Ga": -0.04, "N": 3.05}, "DD-PBE0": {"B": -0.01, "Ga": -0.02, "N": 3.03}, "r²SCAN": {"B": -0.01, "Ga": -0.04, "N": 3.06}, "PBEsol": {"B": -0.01, "Ga": 0.02, "N": 2.98}, "PBEsol on the mesh": {"B": -0.01, "Ga": 0.03, "N": 2.98}}, "isotopes": {"¹¹B": {"I": "3/2", "γ/2π_MHz/T": 13.663, "Q_barn": 0.04059, "natural_abundance_percent": 80.1, "tests_on_radicals": {"with s-like spin": {"all_electron_a_in_HSE06_MHz": 375, "VASP's_error_percent": {"HSE06": 1, "r²SCAN": 2, "PBEsol": 4}}, "with pure p spin": {"all_electron_a_in_HSE06_MHz": -22.0, "VASP's_error_percent": {"HSE06": 99, "r²SCAN": -81, "PBEsol": 5}}, "VASP's_error_in_b_in_HSE06_percent": 2}}, "¹⁴N": {"I": "1", "γ/2π_MHz/T": 3.078, "Q_barn": 0.02044, "natural_abundance_percent": 99.632, "tests_on_radicals": {"with s-like spin": {"all_electron_a_in_HSE06_MHz": 127, "VASP's_error_percent": {"HSE06": 2, "r²SCAN": 13, "PBEsol": 5}}, "with pure p spin": {"all_electron_a_in_HSE06_MHz": 26.2, "VASP's_error_percent": {"HSE06": 6, "r²SCAN": 67, "PBEsol": 22}}, "VASP's_error_in_b_in_HSE06_percent": 3}}, "⁶⁹Ga": {"I": "3/2", "γ/2π_MHz/T": 10.248, "Q_barn": 0.171, "natural_abundance_percent": 60.108, "tests_on_radicals": {"with s-like spin": {"all_electron_a_in_HSE06_MHz": 1783, "VASP's_error_percent": {"HSE06": -1, "r²SCAN": -3, "PBEsol": 0}}, "with pure p spin": {"all_electron_a_in_HSE06_MHz": -310, "VASP's_error_percent": {"HSE06": 22, "r²SCAN": 31, "PBEsol": 5}}, "VASP's_error_in_b_in_HSE06_percent": -2}}}, "about_the_shells": "No symmetry was imposed on the runs. The approximate point group has those of the crystal's operations that keep the nearby atoms within 0.07 Å (0.2 Å in a flexible network, if its bonds match), and the main spins and their couplings within 15%, in HSE06 or on a mesh if one was run. Spins and tensors are averaged over it, since the supercell and its k-point often have less symmetry than the defect. Where they split like nuclei by more than that, the group found is too low. A shell is the nuclei of one element that lie about as far from the defect's middle and whose principal values match within about 5% of the largest, by symmetry or by chance. Its values are their mean, and its place, neighbours and axis are those of one of them. Only the defect's own atoms, those with the most spin and the most strongly coupled are given, and none that lies nearly as close to the defect's image in the next cell. The values are for one frozen structure, whose spin can be gathered on fewer atoms than ESR finds. A real centre that hops or tunnels between like distortions shows their average, and one on another of the host's sites may differ.", "approximate_point_group": "C1", "shells": [{"nucleus": "¹¹B", "count": 1, "role": "the defect's own", "place_Å": "-0.81 -1.42 0.01", "from_the_nearest_atom_with_the_most_spin_Å": 1.6, "neighbours": "4 N at 1.60 to 1.66 Å", "spin_on_each_atom": {"HSE06": -0.012, "DD-PBE0": -0.011, "r²SCAN": -0.015, "PBEsol": -0.005, "PBEsol on the mesh": -0.005}, "spin_in_its_sphere_in_HSE06": {"s": -0.005, "p": -0.015}, "isotropic_a_MHz": {"HSE06": -7.58, "DD-PBE0": -7.15, "r²SCAN": -8.66, "PBEsol": -5.74, "PBEsol on the mesh": -5.62}, "core's_part_of_a_in_HSE06_MHz": 0.72, "axial_b_MHz": {"HSE06": 0.95, "DD-PBE0": 0.93, "r²SCAN": 0.87, "PBEsol": 0.79, "PBEsol on the mesh": 0.79}, "principal_values_in_HSE06_MHz": [-8.82, -8.24, -5.68], "axis_of_b_in_HSE06": "-0.08 0.92 -0.38", "quadrupole_coupling_eQVzz/h_MHz": {"HSE06": -0.21, "DD-PBE0": -0.22, "r²SCAN": -0.25, "PBEsol": -0.28, "PBEsol on the mesh": -0.27}, "η_in_HSE06": 0.43}, {"nucleus": "¹⁴N", "count": 1, "role": "the one with the most spin in HSE06", "place_Å": "-1.01 0.04 -0.62", "neighbours": "1 B at 1.60 Å and 2 Ga at 1.99 to 2.00 Å", "spin_on_each_atom": {"HSE06": 0.834, "DD-PBE0": 0.81, "r²SCAN": 0.803, "PBEsol": 0.703, "PBEsol on the mesh": 0.705}, "spin_in_its_sphere_in_HSE06": {"s": 0.023, "p": 0.542}, "isotropic_a_MHz": {"HSE06": 12.0, "DD-PBE0": 10.8, "r²SCAN": 20.0, "PBEsol": 7.99, "PBEsol on the mesh": 7.92}, "core's_part_of_a_in_HSE06_MHz": -13.3, "axial_b_MHz": {"HSE06": 12.9, "DD-PBE0": 12.7, "r²SCAN": 12.6, "PBEsol": 10.8, "PBEsol on the mesh": 10.9}, "principal_values_in_HSE06_MHz": [37.9, -1.17, -0.8], "axis_of_b_in_HSE06": "0.82 0.45 0.35", "quadrupole_coupling_eQVzz/h_MHz": {"HSE06": 3.68, "DD-PBE0": 3.52, "r²SCAN": 3.39, "PBEsol": 2.58, "PBEsol on the mesh": 2.6}, "η_in_HSE06": 0.33}, {"nucleus": "¹⁴N", "count": 1, "place_Å": "2.58 0.40 -0.71", "from_the_nearest_atom_with_the_most_spin_Å": 3.61, "neighbours": "3 Ga at 1.92 to 1.93 Å", "spin_on_each_atom": {"HSE06": 0.809, "DD-PBE0": 0.772, "r²SCAN": 0.755, "PBEsol": 0.641, "PBEsol on the mesh": 0.651}, "spin_in_its_sphere_in_HSE06": {"s": 0.023, "p": 0.519}, "isotropic_a_MHz": {"HSE06": 12.2, "DD-PBE0": 11.0, "r²SCAN": 19.2, "PBEsol": 8.07, "PBEsol on the mesh": 8.18}, "core's_part_of_a_in_HSE06_MHz": -12.6, "axial_b_MHz": {"HSE06": 12.3, "DD-PBE0": 11.8, "r²SCAN": 11.7, "PBEsol": 9.58, "PBEsol on the mesh": 9.76}, "principal_values_in_HSE06_MHz": [36.8, -0.15, -0.08], "axis_of_b_in_HSE06": "0.80 -0.51 -0.32", "quadrupole_coupling_eQVzz/h_MHz": {"HSE06": 3.92, "DD-PBE0": 3.63, "r²SCAN": 3.44, "PBEsol": 2.4, "PBEsol on the mesh": 2.5}, "η_in_HSE06": 0.03}, {"nucleus": "¹⁴N", "count": 1, "place_Å": "0.82 3.50 -0.72", "from_the_nearest_atom_with_the_most_spin_Å": 3.91, "neighbours": "3 Ga at 1.92 to 1.94 Å", "spin_on_each_atom": {"HSE06": 0.812, "DD-PBE0": 0.775, "r²SCAN": 0.756, "PBEsol": 0.64, "PBEsol on the mesh": 0.648}, "spin_in_its_sphere_in_HSE06": {"s": 0.023, "p": 0.519}, "isotropic_a_MHz": {"HSE06": 12.0, "DD-PBE0": 10.8, "r²SCAN": 19.0, "PBEsol": 7.85, "PBEsol on the mesh": 8.0}, "core's_part_of_a_in_HSE06_MHz": -12.6, "axial_b_MHz": {"HSE06": 12.3, "DD-PBE0": 11.9, "r²SCAN": 11.7, "PBEsol": 9.55, "PBEsol on the mesh": 9.7}, "principal_values_in_HSE06_MHz": [36.6, -0.36, -0.31], "axis_of_b_in_HSE06": "0.00 0.94 -0.34", "quadrupole_coupling_eQVzz/h_MHz": {"HSE06": 4.0, "DD-PBE0": 3.71, "r²SCAN": 3.51, "PBEsol": 2.45, "PBEsol on the mesh": 2.54}, "η_in_HSE06": 0.05}, {"nucleus": "⁶⁹Ga", "count": 1, "place_Å": "2.28 -1.34 0.03", "from_the_nearest_atom_with_the_most_spin_Å": 3.62, "neighbours": "4 N at 1.92 to 1.99 Å", "spin_on_each_atom": {"HSE06": -0.006, "DD-PBE0": -0.006, "r²SCAN": -0.007, "PBEsol": -0.002, "PBEsol on the mesh": -0.002}, "spin_in_its_sphere_in_HSE06": {"s": -0.006, "p": -0.011, "d": 0.008}, "isotropic_a_MHz": {"HSE06": -34.8, "DD-PBE0": -32.9, "r²SCAN": -34.9, "PBEsol": -28.6, "PBEsol on the mesh": -27.7}, "axial_b_MHz": {"HSE06": 0.28, "DD-PBE0": 0.24, "r²SCAN": 0.27, "PBEsol": 0.16, "PBEsol on the mesh": 0.17}, "principal_values_in_HSE06_MHz": [-35.3, -34.8, -34.2], "quadrupole_coupling_eQVzz/h_MHz": {"HSE06": 15.5, "DD-PBE0": 15.4, "r²SCAN": 15.4, "PBEsol": 15.6, "PBEsol on the mesh": 15.6}, "η_in_HSE06": 0.7}, {"nucleus": "⁶⁹Ga", "count": 1, "place_Å": "2.45 4.19 0.02", "from_the_nearest_atom_with_the_most_spin_Å": 5.44, "neighbours": "4 N at 1.92 to 1.95 Å", "spin_on_each_atom": {"HSE06": -0.006, "DD-PBE0": -0.005, "r²SCAN": -0.007, "PBEsol": -0.002, "PBEsol on the mesh": -0.002}, "spin_in_its_sphere_in_HSE06": {"s": -0.006, "p": -0.011, "d": 0.009}, "isotropic_a_MHz": {"HSE06": -34.1, "DD-PBE0": -32.5, "r²SCAN": -34.5, "PBEsol": -28.5, "PBEsol on the mesh": -27.1}, "axial_b_MHz": {"HSE06": -0.25, "DD-PBE0": -0.3, "r²SCAN": -0.21, "PBEsol": -0.53, "PBEsol on the mesh": -0.52}, "principal_values_in_HSE06_MHz": [-34.6, -34.0, -33.7], "axis_of_b_in_HSE06": "-0.59 0.19 0.78", "quadrupole_coupling_eQVzz/h_MHz": {"HSE06": 10.7, "DD-PBE0": 10.6, "r²SCAN": 10.4, "PBEsol": 10.5, "PBEsol on the mesh": 10.3}, "η_in_HSE06": 0.27}, {"nucleus": "⁶⁹Ga", "count": 1, "place_Å": "-0.78 0.43 -2.57", "from_the_nearest_atom_with_the_most_spin_Å": 2.0, "neighbours": "4 N at 1.92 to 2.00 Å", "spin_on_each_atom": {"HSE06": -0.004, "DD-PBE0": -0.003, "r²SCAN": -0.006, "PBEsol": -0.001, "PBEsol on the mesh": -0.001}, "spin_in_its_sphere_in_HSE06": {"s": -0.005, "p": -0.01, "d": 0.008}, "isotropic_a_MHz": {"HSE06": -31.6, "DD-PBE0": -30.2, "r²SCAN": -33.0, "PBEsol": -28.1, "PBEsol on the mesh": -28.0}, "axial_b_MHz": {"HSE06": 1.04, "DD-PBE0": 1.02, "r²SCAN": 1.04, "PBEsol": 1.05, "PBEsol on the mesh": 1.03}, "principal_values_in_HSE06_MHz": [-33.6, -31.8, -29.6], "quadrupole_coupling_eQVzz/h_MHz": {"HSE06": 14.4, "DD-PBE0": 14.1, "r²SCAN": 13.5, "PBEsol": 12.2, "PBEsol on the mesh": 12.3}, "η_in_HSE06": 0.8}, {"nucleus": "⁶⁹Ga", "count": 1, "place_Å": "-2.36 1.35 0.02", "from_the_nearest_atom_with_the_most_spin_Å": 1.99, "neighbours": "4 N at 1.93 to 1.99 Å", "spin_on_each_atom": {"HSE06": -0.007, "DD-PBE0": -0.007, "r²SCAN": -0.009, "PBEsol": -0.004, "PBEsol on the mesh": -0.004}, "spin_in_its_sphere_in_HSE06": {"s": -0.006, "p": -0.011, "d": 0.007}, "isotropic_a_MHz": {"HSE06": -32.4, "DD-PBE0": -30.9, "r²SCAN": -33.3, "PBEsol": -28.6, "PBEsol on the mesh": -28.2}, "axial_b_MHz": {"HSE06": -0.53, "DD-PBE0": -0.45, "r²SCAN": -0.67, "PBEsol": -0.41, "PBEsol on the mesh": -0.4}, "principal_values_in_HSE06_MHz": [-33.5, -32.4, -31.4], "quadrupole_coupling_eQVzz/h_MHz": {"HSE06": 16.3, "DD-PBE0": 16.0, "r²SCAN": 15.5, "PBEsol": 14.7, "PBEsol on the mesh": 14.6}, "η_in_HSE06": 0.46}], "agreement_between_methods": {"about": "Each is against HSE06. The overlap is 1 − Σ|s − s′|/Σ(|s| + |s′|) over all atoms, and is 1 where their spins are the same. The counts and the mean are over the shells above that have a principal value of 5 MHz or more in HSE06, and the mean is of the changes' sizes, in the principal value whose axis lies nearest to that of HSE06's largest.", "DD-PBE0": {"overlap_of_the_atoms'_spins": 0.97, "shells_with_the_same_sign_of_a": "8 of 8", "same_strongest_shell": true, "mean_change_in_the_largest_principal_value_percent": 5}, "r²SCAN": {"overlap_of_the_atoms'_spins": 0.95, "shells_with_the_same_sign_of_a": "8 of 8", "same_strongest_shell": true, "mean_change_in_the_largest_principal_value_percent": 9}, "PBEsol": {"overlap_of_the_atoms'_spins": 0.85, "shells_with_the_same_sign_of_a": "8 of 8", "same_strongest_shell": false, "mean_change_in_the_largest_principal_value_percent": 19}}, "host_crystal": {"space_group": "P6_3mc", "primitive_cell_Å": ["3.1839 0.0000 0.0000", "-1.5920 2.7574 0.0000", "0.0000 0.0000 5.1846"], "supercell_matrix": [[3, -1, 1], [-2, -3, 2], [1, -2, -2]], "nearest_image_Å": 12.6}, "run_times": ["a rough start in PBEsol or PBEsol+U, an HSE06 relaxation, and the couplings in HSE06 and then in the three other methods, and in PBEsol on a mesh, in VASP (155 atoms): 5,403 s on 32 vCPUs (Intel Xeon).", "a rough start in PBEsol or PBEsol+U and an HSE06 relaxation of the other state, in VASP (155 atoms): 3,824 s on 32 vCPUs (AMD EPYC)."]}